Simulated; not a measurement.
{"material": "Al₀.₁₂₅Ga₀.₈₇₅N/In₀.₂₅Al₀.₇₅N on GaN(0001)", "family": "junctions of wurtzite nitrides and oxides", "design": {"substrate": "GaN", "face": "0001", "first": "Al0.125Ga0.875N", "second": "In0.25Al0.75N"}, "junction": "Al₀.₁₂₅Ga₀.₈₇₅N/In₀.₂₅Al₀.₇₅N on GaN(0001)", "substrate": "GaN", "face": "0001", "method": "VASP 6.6.1, with our DFT code for larger cells. Each layer is strained to the substrate's lattice and relaxed in r²SCAN+rVV10. Its band edges are HSE06's, plus the shift that spin–orbit coupling gives the valence edge in r²SCAN. A superlattice of the two, relaxed in r²SCAN, lines them up. An alloy's conduction edge is the centre of its lowest unfolded valley. For the second layer, our DFT code then relaxed the small cell and several random ones of 256 atoms in r²SCAN+rVV10, under the same strain, and calculated their levels in HSE06. The random cells' mean edges take the place of the small cell's. They are lined up with that cell by the mean potential at their atoms. The two programs' energies are matched at the small cell's highest filled and lowest empty levels, and our DFT code's unfolded weights are scaled to match VASP's in the small cell. The superlattice, the spin–orbit shift and the structures that are shown are the small cell's.", "check_against_measurements": {"summary": "Against ten measured wurtzite junctions, all with GaN or ZnO as one side, changes in the barrier for holes were worse than predicting none. That comes from ScAlN on GaN, which missed a second-hand value (Jin et al., 2020, as quoted by Lonergan et al., 2026) by 0.79 eV. Our DFT code gives the same barrier within 0.01, and the cause is unchecked. Scandium was left out of these rules after that was seen. The other nine missed by 0.07 on average, where their measured barriers average only 0.11 and none is over 0.25, so they miss the bar too. Of four barriers for electrons, two came out at about half the measured value, and one at over twice it. Larger barriers are unchecked, and the gaps weren't scored.", "properties": {"barrier for electrons": {"bar": "missed, with only four measured junctions against the six needed, which were 0.18 eV off on barriers that average 0.33", "least_change_taken_as_resolved": "0.35 eV"}, "barrier for holes": {"bar": "missed, with an error in a change of 0.25 eV, or 0.09 without one junction with scandium, where predicting no change has 0.17 and the bar is half of that", "least_change_taken_as_resolved": "0.35 eV"}}, "failed": {"barrier for holes, counting one junction with scandium, which was then left out of the family": "an error in a change of 0.25 eV, against a bar of 0.09 and 0.17 for predicting no change"}}, "limits": "The atoms are at rest and the interfaces abrupt. Each layer is taken as coherent and uniform, whether or not it could be grown so. This method's gaps are mostly too small, by up to about 0.3 eV in cubic III–V compounds, 0.5 in cubic II–VI ones and 0.9 in ZnO, so it can close a narrow gap that is really open. On this polar face the layers' polarisation gives them fields. The barriers are the steps at the interfaces, without those. In the second layer, the small cell lines indium up in a chain, which tends to lift and split its top valence levels. That is why the edges are from larger cells. The splitting and the structures that are shown, the superlattice's too, have the chain, and aren't the random alloy's. The random cells' standard errors are only from the scatter between them, and their edges aren't known to have converged with their size. In the second layer, the highest level of some random cells is a tail state with little of Γ's weight, and their band itself lies lower. The alloy of the first layer has only its small cell. An alloy's small cell can split its top valence bands without any strain, which lifts its valence edge. The small cell also mixes the valleys, so the conduction edge can lie 0.3 eV or more above the cell's lowest level, and is then uncertain by about 0.1. The line-up is the mean over two cuts of the alloy's cell, of which the first is shown. The check against measurements was made without the larger cells, so it doesn't test that step.", "definition": "A barrier is the step in energy that a carrier meets in passing from the first layer into the second, as the mean of the superlattice's two interfaces. For electrons it is the second layer's conduction edge less the first's, and for holes the first layer's valence edge less the second's.", "barriers_eV": {"HSE06": {"electrons": -0.111, "holes": 0.202}, "HSE06 with spin–orbit coupling": {"electrons": -0.111, "holes": 0.205}}, "alignment_as_calculated": "of type II, with electrons in the second layer and holes in the first, whose edges lie 3.36 eV apart, though its smaller barrier is near enough to zero for the method's error to change the type", "fields_along_0001_in_the_superlattices_layers_MV_per_cm": [-0.1, 0.5], "first_layer": {"material": "Al0.125Ga0.875N", "cell": "one special quasirandom structure of 32 atoms", "unstrained_a_by_Vegards_law_A": 3.172, "mean_strain_in_plane_percent": 0.32, "strain_along_growth_axis_percent": -0.09, "mean_tensile_stress_in_plane_GPa": 1.6, "mean_bond_lengths_A": {"Al–N": 1.899, "Ga–N": 1.949}, "band_gap_eV": {"HSE06": 3.467, "HSE06 with spin–orbit coupling": 3.466}, "HSE06_valleys_above_conduction_edge_eV": {"Γ": [0.0], "U": [2.03, 2.03, 2.03], "K": [2.87], "M": [2.89, 2.9, 2.89]}, "r2SCAN_splitting_of_top_two_valence_bands_by_strain_and_the_cells_low_symmetry_eV": 0.006, "structure_before_relaxing": {"cell_A": [[6.364, 0.0, 0.0], [-3.182, 5.511, 0.0], [0.0, 0.0, 10.291]], "symbols": ["Al", "N", "Ga", "N", "Ga", "N", "Ga", "N", "Ga", "N", "Al", "N", "Ga", "N", "Ga", "N", "Ga", "N", "Ga", "N", "Ga", "N", "Ga", "N", "Ga", "N", "Ga", "N", "Ga", "N", "Ga", "N"], "positions_A": [[0.0, 1.837, 1.286], [0.0, 1.837, 3.216], [1.591, 0.919, 3.859], [1.591, 0.919, 0.643], [0.0, 1.837, 6.432], [0.0, 1.837, 8.361], [1.591, 0.919, 9.004], [1.591, 0.919, 5.788], [-1.591, 4.593, 1.286], [-1.591, 4.593, 3.216], [0.0, 3.674, 3.859], [0.0, 3.674, 0.643], [-1.591, 4.593, 6.432], [-1.591, 4.593, 8.361], [0.0, 3.674, 9.004], [0.0, 3.674, 5.788], [3.182, 1.837, 1.286], [3.182, 1.837, 3.216], [4.773, 0.919, 3.859], [4.773, 0.919, 0.643], [3.182, 1.837, 6.432], [3.182, 1.837, 8.361], [4.773, 0.919, 9.004], [4.773, 0.919, 5.788], [1.591, 4.593, 1.286], [1.591, 4.593, 3.216], [3.182, 3.674, 3.859], [3.182, 3.674, 0.643], [1.591, 4.593, 6.432], [1.591, 4.593, 8.361], [3.182, 3.674, 9.004], [3.182, 3.674, 5.788]]}, "structure_after_relaxing": {"cell_A": [[6.364, 0.0, 0.0], [-3.182, 5.511, 0.0], [0.0, 0.0, 10.3]], "symbols": ["Al", "N", "Ga", "N", "Ga", "N", "Ga", "N", "Ga", "N", "Al", "N", "Ga", "N", "Ga", "N", "Ga", "N", "Ga", "N", "Ga", "N", "Ga", "N", "Ga", "N", "Ga", "N", "Ga", "N", "Ga", "N"], "positions_A": [[0.0, 1.84, 1.289], [-0.0, 1.879, 3.19], [1.584, 0.922, 3.846], [1.553, 0.937, 0.676], [0.0, 1.844, 6.422], [-0.0, 1.839, 8.37], [1.587, 0.919, 9.016], [1.589, 0.919, 5.796], [-1.587, 4.592, 1.289], [-1.556, 4.574, 3.244], [-0.0, 3.668, 3.84], [0.0, 3.633, 0.67], [-1.582, 4.589, 6.421], [-1.586, 4.593, 8.376], [-0.0, 3.671, 9.018], [-0.0, 3.671, 5.739], [3.182, 1.836, 1.28], [3.182, 1.838, 3.225], [4.78, 0.922, 3.846], [4.811, 0.937, 0.676], [3.182, 1.835, 6.431], [3.182, 1.834, 8.385], [4.777, 0.919, 9.016], [4.775, 0.919, 5.796], [1.587, 4.592, 1.289], [1.556, 4.574, 3.244], [3.182, 3.676, 3.855], [3.182, 3.677, 0.654], [1.582, 4.589, 6.421], [1.586, 4.593, 8.376], [3.182, 3.676, 9.005], [3.182, 3.674, 5.805]]}}, "second_layer": {"material": "In0.25Al0.75N", "cell": "one special quasirandom structure of 32 atoms, and 12 random cells of 256 for its edges", "unstrained_a_by_Vegards_law_A": 3.212, "mean_strain_in_plane_percent": -0.93, "strain_along_growth_axis_percent": 0.93, "mean_tensile_stress_in_plane_GPa": -3.3, "mean_bond_lengths_A": {"Al–N": 1.905, "In–N": 2.1}, "band_gap_eV": {"HSE06": 3.557, "HSE06 with spin–orbit coupling": 3.56}, "standard_errors_of_the_random_cells_mean_eV": {"valence_edge": 0.025, "conduction_edge": 0.009, "gap": 0.03}, "small_cells_HSE06_valleys_above_its_own_conduction_edge_eV": {"Γ": [0.0], "U": [1.8, 1.79, 1.79], "K": [2.21], "M": [2.65, 2.62, 2.6]}, "small_cells_r2SCAN_splitting_of_top_two_valence_bands_by_strain_and_its_low_symmetry_eV": 0.212, "small_cells_own_highest_level_above_the_valence_edge_eV": 0.071, "structure_before_relaxing": {"cell_A": [[6.364, 0.0, 0.0], [-3.182, 5.511, 0.0], [0.0, 0.0, 10.37]], "symbols": ["In", "N", "Al", "N", "Al", "N", "Al", "N", "Al", "N", "In", "N", "Al", "N", "Al", "N", "Al", "N", "Al", "N", "In", "N", "Al", "N", "Al", "N", "Al", "N", "In", "N", "Al", "N"], "positions_A": [[0.0, 1.837, 1.296], [0.0, 1.837, 3.241], [1.591, 0.919, 3.889], [1.591, 0.919, 0.648], [0.0, 1.837, 6.481], [0.0, 1.837, 8.426], [1.591, 0.919, 9.074], [1.591, 0.919, 5.833], [-1.591, 4.593, 1.296], [-1.591, 4.593, 3.241], [0.0, 3.674, 3.889], [0.0, 3.674, 0.648], [-1.591, 4.593, 6.481], [-1.591, 4.593, 8.426], [0.0, 3.674, 9.074], [0.0, 3.674, 5.833], [3.182, 1.837, 1.296], [3.182, 1.837, 3.241], [4.773, 0.919, 3.889], [4.773, 0.919, 0.648], [3.182, 1.837, 6.481], [3.182, 1.837, 8.426], [4.773, 0.919, 9.074], [4.773, 0.919, 5.833], [1.591, 4.593, 1.296], [1.591, 4.593, 3.241], [3.182, 3.674, 3.889], [3.182, 3.674, 0.648], [1.591, 4.593, 6.481], [1.591, 4.593, 8.426], [3.182, 3.674, 9.074], [3.182, 3.674, 5.833]]}, "structure_after_relaxing": {"cell_A": [[6.364, 0.0, 0.0], [-3.182, 5.511, 0.0], [0.0, 0.0, 10.408]], "symbols": ["In", "N", "Al", "N", "Al", "N", "Al", "N", "Al", "N", "In", "N", "Al", "N", "Al", "N", "Al", "N", "Al", "N", "In", "N", "Al", "N", "Al", "N", "Al", "N", "In", "N", "Al", "N"], "positions_A": [[0.014, 1.835, 1.274], [0.015, 1.711, 3.361], [1.579, 0.891, 3.894], [1.717, 0.845, 0.571], [-0.004, 1.798, 6.531], [-0.014, 1.81, 8.501], [1.592, 0.897, 9.108], [1.482, 0.834, 5.826], [-1.594, 4.614, 1.245], [-1.696, 4.683, 3.125], [-0.018, 3.708, 3.943], [-0.018, 3.819, 0.591], [-1.616, 4.593, 6.532], [-1.632, 4.587, 8.469], [-0.03, 3.68, 9.098], [-0.114, 3.601, 6.071], [3.171, 1.817, 1.283], [3.17, 1.826, 3.239], [4.784, 0.911, 3.844], [4.645, 0.863, 0.628], [3.193, 1.857, 6.5], [3.18, 1.849, 8.637], [4.755, 0.915, 9.172], [4.905, 0.982, 5.718], [1.582, 4.607, 1.238], [1.694, 4.664, 3.147], [3.198, 3.702, 3.767], [3.186, 3.665, 0.696], [1.656, 4.598, 6.568], [1.603, 4.586, 8.69], [3.189, 3.671, 9.203], [3.339, 3.761, 5.649]]}}, "superlattice_before_relaxing": {"cell_A": [[6.364, 0.0, 0.0], [-3.182, 5.511, 0.0], [0.0, 0.0, 31.062]], "symbols": ["Al", "N", "Ga", "N", "Ga", "N", "Ga", "N", "Ga", "N", "Al", "N", "Ga", "N", "Ga", "N", "Ga", "N", "Ga", "N", "Ga", "N", "Ga", "N", "Ga", "N", "Ga", "N", "Ga", "N", "Ga", "N", "Al", "N", "Ga", "N", "Ga", "N", "Al", "N", "Ga", "N", "Ga", "N", "Ga", "N", "Ga", "N", "In", "N", "Al", "N", "Al", "N", "Al", "N", "Al", "N", "In", "N", "Al", "N", "Al", "N", "Al", "N", "Al", "N", "In", "N", "Al", "N", "Al", "N", "Al", "N", "In", "N", "Al", "N", "In", "N", "Al", "N", "Al", "N", "In", "N", "Al", "N", "Al", "N", "Al", "N", "Al", "N"], "positions_A": [[0.0, 1.84, 1.289], [0.0, 1.879, 3.19], [1.584, 0.922, 3.846], [1.553, 0.937, 0.676], [0.0, 1.844, 6.422], [0.0, 1.839, 8.37], [1.587, 0.919, 9.016], [1.589, 0.919, 5.796], [-1.587, 4.592, 1.289], [-1.556, 4.574, 3.244], [0.0, 3.668, 3.84], [0.0, 3.633, 0.67], [-1.582, 4.589, 6.421], [-1.586, 4.593, 8.376], [0.0, 3.671, 9.018], [0.0, 3.671, 5.739], [3.182, 1.836, 1.28], [3.182, 1.838, 3.225], [4.78, 0.922, 3.846], [4.811, 0.937, 0.676], [3.182, 1.835, 6.431], [3.182, 1.834, 8.385], [4.777, 0.919, 9.016], [4.775, 0.919, 5.796], [1.587, 4.592, 1.289], [1.556, 4.574, 3.244], [3.182, 3.676, 3.855], [3.182, 3.677, 0.654], [1.582, 4.589, 6.421], [1.586, 4.593, 8.376], [3.182, 3.676, 9.005], [3.182, 3.674, 5.805], [0.0, 1.84, 11.589], [0.0, 1.879, 13.49], [1.584, 0.922, 14.146], [1.553, 0.937, 10.976], [-1.587, 4.592, 11.59], [-1.556, 4.574, 13.545], [0.0, 3.668, 14.14], [0.0, 3.633, 10.97], [3.182, 1.836, 11.58], [3.182, 1.838, 13.525], [4.78, 0.922, 14.146], [4.811, 0.937, 10.976], [1.587, 4.592, 11.59], [1.556, 4.574, 13.545], [3.182, 3.676, 14.155], [3.182, 3.677, 10.955], [0.014, 1.835, 16.724], [0.015, 1.711, 18.811], [1.579, 0.891, 19.345], [1.717, 0.845, 16.022], [-0.004, 1.798, 21.981], [-0.014, 1.81, 23.951], [1.592, 0.897, 24.559], [1.482, 0.834, 21.277], [-1.594, 4.614, 16.696], [-1.696, 4.683, 18.576], [-0.018, 3.708, 19.394], [-0.018, 3.819, 16.041], [-1.616, 4.593, 21.983], [-1.632, 4.587, 23.92], [-0.03, 3.68, 24.548], [-0.114, 3.601, 21.521], [3.171, 1.817, 16.733], [3.17, 1.826, 18.69], [4.784, 0.911, 19.294], [4.645, 0.863, 16.079], [3.193, 1.857, 21.95], [3.18, 1.849, 24.087], [4.755, 0.915, 24.623], [4.905, 0.982, 21.168], [1.582, 4.607, 16.688], [1.694, 4.664, 18.598], [3.198, 3.702, 19.217], [3.186, 3.665, 16.147], [1.656, 4.598, 22.018], [1.603, 4.586, 24.141], [3.189, 3.671, 24.654], [3.339, 3.761, 21.1], [0.014, 1.835, 27.132], [0.015, 1.711, 29.22], [1.579, 0.891, 29.753], [1.717, 0.845, 26.43], [-1.594, 4.614, 27.104], [-1.696, 4.683, 28.984], [-0.018, 3.708, 29.802], [-0.018, 3.819, 26.449], [3.171, 1.817, 27.141], [3.17, 1.826, 29.098], [4.784, 0.911, 29.702], [4.645, 0.863, 26.487], [1.582, 4.607, 27.096], [1.694, 4.664, 29.006], [3.198, 3.702, 29.625], [3.186, 3.665, 26.555]]}, "superlattice_after_relaxing": {"cell_A": [[6.364, 0.0, 0.0], [-3.182, 5.511, 0.0], [0.0, 0.0, 31.062]], "symbols": ["Al", "N", "Ga", "N", "Ga", "N", "Ga", "N", "Ga", "N", "Al", "N", "Ga", "N", "Ga", "N", "Ga", "N", "Ga", "N", "Ga", "N", "Ga", "N", "Ga", "N", "Ga", "N", "Ga", "N", "Ga", "N", "Al", "N", "Ga", "N", "Ga", "N", "Al", "N", "Ga", "N", "Ga", "N", "Ga", "N", "Ga", "N", "In", "N", "Al", "N", "Al", "N", "Al", "N", "Al", "N", "In", "N", "Al", "N", "Al", "N", "Al", "N", "Al", "N", "In", "N", "Al", "N", "Al", "N", "Al", "N", "In", "N", "Al", "N", "In", "N", "Al", "N", "Al", "N", "In", "N", "Al", "N", "Al", "N", "Al", "N", "Al", "N"], "positions_A": [[-0.01, 1.795, 1.258], [-0.007, 1.841, 3.165], [1.581, 0.907, 3.827], [1.556, 0.91, 0.6], [-0.003, 1.836, 6.402], [0.001, 1.838, 8.355], [1.584, 0.918, 9.009], [1.589, 0.911, 5.78], [-1.624, 4.582, 1.287], [-1.577, 4.56, 3.236], [-0.006, 3.646, 3.794], [-0.009, 3.622, 0.814], [-1.58, 4.58, 6.402], [-1.582, 4.592, 8.363], [0.001, 3.668, 9.01], [-0.003, 3.659, 5.706], [3.173, 1.827, 1.223], [3.176, 1.826, 3.182], [4.771, 0.907, 3.828], [4.788, 0.909, 0.593], [3.179, 1.824, 6.424], [3.182, 1.83, 8.38], [4.781, 0.918, 9.008], [4.769, 0.911, 5.78], [1.605, 4.583, 1.287], [1.566, 4.56, 3.236], [3.177, 3.655, 3.853], [3.172, 3.666, 0.53], [1.575, 4.58, 6.402], [1.584, 4.592, 8.362], [3.183, 3.677, 8.988], [3.179, 3.661, 5.8], [0.004, 1.849, 11.602], [0.006, 1.895, 13.523], [1.617, 0.928, 14.129], [1.553, 0.944, 10.976], [-1.587, 4.595, 11.583], [-1.557, 4.579, 13.538], [0.009, 3.707, 14.147], [0.004, 3.637, 10.97], [3.187, 1.849, 11.56], [3.191, 1.863, 13.5], [4.761, 0.927, 14.14], [4.819, 0.944, 10.974], [1.596, 4.597, 11.583], [1.572, 4.581, 13.538], [3.189, 3.683, 14.178], [3.186, 3.687, 10.936], [0.019, 1.854, 16.718], [0.024, 1.724, 18.815], [1.588, 0.902, 19.348], [1.739, 0.871, 16.064], [0.002, 1.805, 21.993], [-0.015, 1.812, 23.966], [1.588, 0.898, 24.578], [1.486, 0.84, 21.285], [-1.575, 4.628, 16.692], [-1.685, 4.692, 18.579], [-0.009, 3.719, 19.404], [0.013, 3.841, 16.042], [-1.611, 4.6, 21.996], [-1.633, 4.589, 23.935], [-0.034, 3.68, 24.568], [-0.11, 3.608, 21.533], [3.188, 1.837, 16.752], [3.185, 1.84, 18.706], [4.797, 0.925, 19.309], [4.65, 0.871, 16.084], [3.196, 1.862, 21.962], [3.175, 1.849, 24.102], [4.752, 0.917, 24.632], [4.911, 0.99, 21.184], [1.598, 4.623, 16.711], [1.707, 4.679, 18.616], [3.211, 3.715, 19.233], [3.191, 3.681, 16.162], [1.658, 4.605, 22.033], [1.599, 4.586, 24.157], [3.187, 3.672, 24.665], [3.344, 3.768, 21.117], [-0.002, 1.825, 27.16], [-0.011, 1.694, 29.256], [1.584, 0.899, 29.754], [1.706, 0.841, 26.454], [-1.61, 4.609, 27.129], [-1.724, 4.674, 29.02], [-0.011, 3.713, 29.772], [-0.029, 3.813, 26.475], [3.166, 1.817, 27.148], [3.165, 1.825, 29.099], [4.754, 0.896, 29.741], [4.636, 0.861, 26.492], [1.579, 4.607, 27.102], [1.698, 4.668, 29.005], [3.168, 3.685, 29.665], [3.18, 3.663, 26.562]]}, "run_times": ["r²SCAN+rVV10 relaxation of the 32-atom cell in our DFT code (32 atoms): 13 s on 16 vCPUs (AMD EPYC).", "HSE06 levels of the 32-atom cell in our DFT code (32 atoms): 23 s on 16 vCPUs (AMD EPYC).", "r²SCAN+rVV10 relaxation of a random cell of 256 atoms in our DFT code, 12 runs (256 atoms): 140 to 280 s each on 32 vCPUs (AMD EPYC, Intel Xeon).", "HSE06 levels of a random cell of 256 atoms in our DFT code, 12 runs (256 atoms): 11 to 18 s each on one H200."]}